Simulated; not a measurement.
{"material": "amorphous ZrO₂ on InGaP₂", "family": "amorphous insulators on silicon, germanium and other cubic channels", "design": {"channel": "InGaP2", "host": "Zr", "guest": null, "share": 0.4, "nitrogen": 0}, "what": "one periodic stack of amorphous ZrO₂ and InGaP₂(001), with two interfaces", "formula": "Ga24In24Zr42O96P40", "method": "A stack is periodic, with two abrupt interfaces on InGaP₂(001), and has no native oxide, interlayer, hydrogen or fixed charge. Both of the channel's faces end in Ga and In. The insulator has just enough extra anions to take the electrons of the faces' cut bonds. The channel is an unstrained, ordered cell of eight atoms, and not a random alloy. The insulator was melted and quenched between the faces by the learned potential PET-MAD, with every mass set to 25 u, under restraints that keep the channel whole, its back bonds free of anions, the anions apart and the film unpolarised. Then r²SCAN relaxed it for up to about eight steps at one k-point, with the channel's inner planes held, and lined up the two sides by the potentials at their atoms. The insulator's edges are medians over 6 cells of the glass alone, which PET-MAD quenched and r²SCAN relaxed. They are from PBE0 with 1/ε∞ of exact exchange, in one snapshot of PET-MAD's zero-point and 300 K vibrations. The channel's edges are HSE06's at r²SCAN's lattice, with the valence edge raised as spin–orbit coupling raises r²SCAN's. The code is our DFT code, but for the channel's lattice and spin–orbit shift and the glass's ε∞, which are VASP's.", "check_against_measurements": {"summary": "This method failed its check, against internal photoemission from one group on 12 channels and photoemission from seven groups on silicon. Between channels, a change in the insulator's conduction edge over the channel's valence edge was 0.68 eV off (root mean square), where 0.5 was allowed and predicting no change gives 0.70. A change of insulator was 0.69 eV off for electrons, against 0.64, and 0.87 for holes, against 0.92. Without silica, both were about twice as far off as predicting no change. Against internal photoemission, the conduction edges of insulators other than silica lay 0.5 eV too low on silicon, on average, and 0.5 eV too high on germanium. Barriers for holes were 0.7 eV too high on average, and Al₂O₃'s and HfO₂'s on silicon 0.9 to 2.3 eV too high. Nine of the alloy channels weren't compared, SiGe among them. The channel's gap, which the barrier for electrons subtracts, is unchecked, as are the density, the permittivity and the bonds.", "properties": {}}, "caveats": ["The potential feels no long-range field, and it sets where the ions near the interface end up, and so the interface's dipole. Melting eight pairs again in r²SCAN moved their mean barriers by up to 0.7 eV, and the standard errors leave that out.", "A stack has a gap if r²SCAN gives it over 0.3 eV at its one k-point. The others are averaged in, and the mean is unsound if they are the majority.", "By our own rule, a cell is partly crystallised if its cations' strongest Bragg peak is over half a perfect crystal's. Glassy ones have 0.15 to 0.4 of it, and some lie between.", "The hybrid's gaps of these glasses can miss those of real films by about 2 eV either way. Silica's is 9.9 eV against a measured 8.9 (Afanas'ev and Stesmans, 2000)."], "this_stack": {"electron_barrier_ev": 1.172, "hole_barrier_ev": 2.535, "r2scan_gap_at_one_k_point_ev": 1.919}, "mean_of_all_stacks": {"electron_barrier_ev": 1.268, "hole_barrier_ev": 2.438, "percent_with_a_gap": 100.0}, "partly_crystallised": false, "strongest_bragg_peak_of_the_cations": 0.223, "mean_atom_of_the_channel_faces": {"bonds_to_insulator_anions": 2.312, "bonds_to_insulator_cations": 0.0, "bonds_along_the_face": 0.0, "share_with_under_four_bonds": 0.0}, "largest_force_left_ev_angstrom": 0.104, "quench_ps": 13.8, "structure_from_learned_potential": {"lattice_angstrom": [[11.355, 0.0, 0.0], [0.0, 11.355, 0.0], [0.0, 0.0, 29.83]], "sites_fractional": [["Ga", 0.9959, 0.008, 0.4652], ["In", 0.215, 0.2302, 0.4875], ["Ga", 0.9921, 0.492, 0.4793], ["In", 0.2694, 0.7931, 0.489], ["Ga", 0.5211, 0.0008, 0.4696], ["In", 0.7433, 0.2627, 0.494], ["Ga", 0.511, 0.5186, 0.4715], ["In", 0.7775, 0.7663, 0.4805], ["P", 0.1114, 0.3693, 0.4321], ["P", 0.3819, 0.1325, 0.4351], ["P", 0.1237, 0.8768, 0.4279], ["P", 0.3808, 0.6424, 0.4306], ["P", 0.6181, 0.3727, 0.4318], ["P", 0.8764, 0.1479, 0.4303], ["P", 0.6251, 0.8664, 0.4254], ["P", 0.8948, 0.6305, 0.4298], ["Ga", 0.9984, 0.2541, 0.381], ["In", 0.2567, 0.0068, 0.3815], ["Ga", 0.0057, 0.7517, 0.3806], ["In", 0.2505, 0.5022, 0.3842], ["Ga", 0.4991, 0.2527, 0.3832], ["In", 0.7545, 0.0067, 0.382], ["Ga", 0.5005, 0.7505, 0.3799], ["In", 0.7527, 0.5019, 0.3832], ["P", 0.1144, 0.125, 0.3331], ["P", 0.3856, 0.375, 0.3331], ["P", 0.1144, 0.625, 0.3331], ["P", 0.3856, 0.875, 0.3331], ["P", 0.6144, 0.125, 0.3331], ["P", 0.8856, 0.375, 0.3331], ["P", 0.6144, 0.625, 0.3331], ["P", 0.8856, 0.875, 0.3331], ["Ga", 0.0, 0.0, 0.2855], ["In", 0.25, 0.25, 0.2855], ["Ga", 0.0, 0.5, 0.2855], ["In", 0.25, 0.75, 0.2855], ["Ga", 0.5, 0.0, 0.2855], ["In", 0.75, 0.25, 0.2855], ["Ga", 0.5, 0.5, 0.2855], ["In", 0.75, 0.75, 0.2855], ["P", 0.1144, 0.375, 0.2379], ["P", 0.3856, 0.125, 0.2379], ["P", 0.1144, 0.875, 0.2379], ["P", 0.3856, 0.625, 0.2379], ["P", 0.6144, 0.375, 0.2379], ["P", 0.8856, 0.125, 0.2379], ["P", 0.6144, 0.875, 0.2379], ["P", 0.8856, 0.625, 0.2379], ["Ga", 0.0, 0.25, 0.1903], ["In", 0.25, 0.0, 0.1903], ["Ga", 0.0, 0.75, 0.1903], ["In", 0.25, 0.5, 0.1903], ["Ga", 0.5, 0.25, 0.1903], ["In", 0.75, 0.0, 0.1903], ["Ga", 0.5, 0.75, 0.1903], ["In", 0.75, 0.5, 0.1903], ["P", 0.1144, 0.125, 0.1427], ["P", 0.3856, 0.375, 0.1427], ["P", 0.1144, 0.625, 0.1427], ["P", 0.3856, 0.875, 0.1427], ["P", 0.6144, 0.125, 0.1427], ["P", 0.8856, 0.375, 0.1427], ["P", 0.6144, 0.625, 0.1427], ["P", 0.8856, 0.875, 0.1427], ["Ga", 0.997, 0.003, 0.0989], ["In", 0.2538, 0.2496, 0.0928], ["Ga", 0.0036, 0.4969, 0.0973], ["In", 0.2549, 0.7435, 0.0951], ["Ga", 0.5029, 0.9972, 0.0934], ["In", 0.7492, 0.2485, 0.0944], ["Ga", 0.5012, 0.4972, 0.0931], ["In", 0.7462, 0.7484, 0.0927], ["P", 0.1206, 0.384, 0.046], ["P", 0.3856, 0.119, 0.0431], ["P", 0.104, 0.8746, 0.0552], ["P", 0.384, 0.6137, 0.0447], ["P", 0.6241, 0.3729, 0.0403], ["P", 0.8803, 0.1118, 0.049], ["P", 0.6116, 0.8738, 0.0426], ["P", 0.8815, 0.6053, 0.0501], ["Ga", 0.9993, 0.2424, 0.0101], ["In", 0.2569, 0.9643, 0.0055], ["Ga", 0.9841, 0.7504, 0.0101], ["In", 0.2075, 0.5484, 0.9938], ["Ga", 0.5253, 0.2292, 0.9976], ["In", 0.7565, 0.9888, 0.9911], ["Ga", 0.4801, 0.7535, 0.9967], ["In", 0.8004, 0.4525, 0.9936], ["Zr", 0.3602, 0.0405, 0.6955], ["O", 0.6408, 0.8514, 0.8241], ["O", 0.4694, 0.2592, 0.9393], ["O", 0.8608, 0.4258, 0.5088], ["O", 0.2872, 0.9949, 0.7725], ["Zr", 0.2679, 0.5147, 0.5524], ["O", 0.085, 0.1785, 0.962], ["O", 0.9659, 0.4435, 0.7401], ["Zr", 0.6014, 0.9052, 0.6576], ["O", 0.0928, 0.4807, 0.8269], ["Zr", 0.2958, 0.8025, 0.8082], ["O", 0.1465, 0.9309, 0.9492], ["Zr", 0.7552, 0.7, 0.8141], ["O", 0.4277, 0.457, 0.5207], ["O", 0.6909, 0.2089, 0.6931], ["O", 0.3628, 0.2373, 0.8141], ["O", 0.2702, 0.5956, 0.9313], ["O", 0.4391, 0.1837, 0.7283], ["O", 0.7972, 0.1821, 0.5578], ["O", 0.0489, 0.4923, 0.9142], ["Zr", 0.1546, 0.7505, 0.6633], ["O", 0.1037, 0.3819, 0.6571], ["Zr", 0.7946, 0.4522, 0.7567], ["Zr", 0.5615, 0.4911, 0.8187], ["O", 0.4273, 0.9331, 0.8361], ["O", 0.6019, 0.6138, 0.5894], ["O", 0.2308, 0.3602, 0.8935], ["O", 0.4292, 0.9069, 0.5127], ["O", 0.2489, 0.6274, 0.8021], ["O", 0.0612, 0.8372, 0.6164], ["O", 0.7903, 0.5383, 0.9341], ["O", 0.9477, 0.3315, 0.8604], ["O", 0.0909, 0.6095, 0.6976], ["O", 0.369, 0.3602, 0.6897], ["O", 0.3511, 0.7309, 0.872], ["Zr", 0.0372, 0.2081, 0.6665], ["O", 0.9538, 0.9124, 0.8811], ["O", 0.7559, 0.7906, 0.637], ["Zr", 0.6882, 0.2171, 0.817], ["O", 0.2412, 0.8986, 0.6906], ["O", 0.864, 0.6685, 0.5393], ["O", 0.9499, 0.6507, 0.7995], ["O", 0.787, 0.4943, 0.8231], ["O", 0.4499, 0.7724, 0.7725], ["O", 0.3565, 0.4458, 0.6075], ["O", 0.8775, 0.095, 0.6587], ["Zr", 0.0239, 0.0356, 0.9224], ["O", 0.5687, 0.7056, 0.9472], ["O", 0.5068, 0.8504, 0.6002], ["O", 0.1557, 0.2113, 0.7926], ["O", 0.4486, 0.4971, 0.7686], ["Zr", 0.5333, 0.9438, 0.7834], ["O", 0.8039, 0.5524, 0.6983], ["O", 0.66, 0.6049, 0.7686], ["O", 0.6439, 0.3707, 0.5444], ["O", 0.3314, 0.8084, 0.9794], ["O", 0.8327, 0.2618, 0.7755], ["Zr", 0.4246, 0.0089, 0.5744], ["O", 0.0868, 0.1461, 0.8731], ["O", 0.8728, 0.931, 0.4956], ["O", 0.5843, 0.2982, 0.6292], ["O", 0.9816, 0.1264, 0.7326], ["Zr", 0.3969, 0.3068, 0.877], ["O", 0.6593, 0.0804, 0.7749], ["O", 0.7916, 0.4992, 0.613], ["O", 0.6268, 0.0838, 0.8638], ["O", 0.5706, 0.5043, 0.6864], ["O", 0.3205, 0.6394, 0.6914], ["Zr", 0.254, 0.4821, 0.6659], ["Zr", 0.7511, 0.7068, 0.9335], ["Zr", 0.2337, 0.5427, 0.8667], ["O", 0.8886, 0.3127, 0.651], ["Zr", 0.2434, 0.0798, 0.8345], ["O", 0.1027, 0.6949, 0.9742], ["O", 0.8537, 0.0492, 0.9364], ["O", 0.8484, 0.6934, 0.8745], ["Zr", 0.4735, 0.6323, 0.7263], ["O", 0.1959, 0.6203, 0.6112], ["O", 0.0889, 0.1148, 0.6179], ["Zr", 0.5136, 0.0787, 0.915], ["Zr", 0.9467, 0.4904, 0.6626], ["O", 0.1041, 0.6954, 0.8727], ["O", 0.2239, 0.3504, 0.5384], ["O", 0.1336, 0.8088, 0.7731], ["O", 0.4326, 0.1808, 0.5582], ["O", 0.8492, 0.8616, 0.8078], ["O", 0.8511, 0.8027, 0.9777], ["O", 0.6128, 0.1047, 0.9725], ["O", 0.6247, 0.6164, 0.5026], ["Zr", 0.5201, 0.7981, 0.8814], ["Zr", 0.1117, 0.9808, 0.7385], ["O", 0.5038, 0.9465, 0.7165], ["O", 0.2037, 0.1468, 0.7064], ["Zr", 0.0576, 0.3173, 0.9127], ["Zr", 0.6866, 0.6196, 0.6504], ["Zr", 0.5444, 0.3266, 0.6975], ["O", 0.1196, 0.824, 0.5335], ["O", 0.6351, 0.3555, 0.7651], ["Zr", 0.2137, 0.7735, 0.9222], ["O", 0.7493, 0.9449, 0.7005], ["Zr", 0.8881, 0.9082, 0.6471], ["Zr", 0.751, 0.2092, 0.6224], ["O", 0.6889, 0.0283, 0.6119], ["O", 0.6907, 0.8689, 0.9074], ["Zr", 0.944, 0.5307, 0.862], ["O", 0.6124, 0.6439, 0.8569], ["O", 0.099, 0.0828, 0.5093], ["O", 0.0956, 0.5633, 0.5243], ["O", 0.672, 0.8421, 0.5345], ["Zr", 0.7973, 0.1013, 0.7243], ["O", 0.5732, 0.7366, 0.6836], ["O", 0.2647, 0.9761, 0.5849], ["O", 0.5795, 0.3284, 0.8521], ["O", 0.6335, 0.0815, 0.5044], ["O", 0.3562, 0.68, 0.5366], ["Zr", 0.5275, 0.7361, 0.5483], ["Zr", 0.0198, 0.8206, 0.828], ["Zr", 0.1028, 0.5638, 0.7652], ["O", 0.2099, 0.4338, 0.74], ["Zr", 0.481, 0.3414, 0.5715], ["Zr", 0.2898, 0.2782, 0.7514], ["O", 0.1957, 0.9043, 0.857], ["Zr", 0.7844, 0.9618, 0.8622], ["O", 0.9118, 0.9631, 0.5824], ["O", 0.3491, 0.1241, 0.8876], ["O", 0.9704, 0.6332, 0.6259], ["O", 0.8387, 0.1232, 0.8408], ["Zr", 0.0938, 0.9865, 0.5684], ["Zr", 0.0268, 0.6915, 0.566], ["Zr", 0.7456, 0.5242, 0.5486], ["O", 0.0468, 0.0092, 0.8022], ["O", 0.9227, 0.3349, 0.9681], ["O", 0.4656, 0.9198, 0.9259], ["O", 0.0073, 0.8781, 0.6983], ["O", 0.4056, 0.4805, 0.8575], ["Zr", 0.7589, 0.9986, 0.5448], ["O", 0.4591, 0.0424, 0.6418], ["Zr", 0.985, 0.1947, 0.8089]]}, "structure_after_r2scan": {"lattice_angstrom": [[11.355, 0.0, 0.0], [0.0, 11.355, 0.0], [0.0, 0.0, 29.83]], "sites_fractional": [["Ga", 0.9947, 0.0062, 0.4654], ["In", 0.2138, 0.2201, 0.4868], ["Ga", 0.0024, 0.5029, 0.4771], ["In", 0.2681, 0.7836, 0.4885], ["Ga", 0.5152, 0.9813, 0.4694], ["In", 0.7686, 0.2799, 0.4952], ["Ga", 0.515, 0.517, 0.4716], ["In", 0.7802, 0.7656, 0.4795], ["P", 0.1148, 0.3673, 0.4313], ["P", 0.3841, 0.1266, 0.4362], ["P", 0.1223, 0.8737, 0.4278], ["P", 0.3834, 0.6402, 0.4304], ["P", 0.6218, 0.3688, 0.4332], ["P", 0.8785, 0.15, 0.4302], ["P", 0.6294, 0.8636, 0.4238], ["P", 0.8957, 0.6316, 0.4279], ["Ga", 0.0003, 0.2557, 0.3805], ["In", 0.2551, 0.005, 0.382], ["Ga", 0.0062, 0.7532, 0.3798], ["In", 0.2517, 0.5013, 0.3842], ["Ga", 0.5001, 0.2508, 0.384], ["In", 0.7556, 0.009, 0.3818], ["Ga", 0.5002, 0.7498, 0.3796], ["In", 0.752, 0.5007, 0.3835], ["P", 0.1144, 0.125, 0.3331], ["P", 0.3856, 0.375, 0.3331], ["P", 0.1144, 0.625, 0.3331], ["P", 0.3856, 0.875, 0.3331], ["P", 0.6144, 0.125, 0.3331], ["P", 0.8856, 0.375, 0.3331], ["P", 0.6144, 0.625, 0.3331], ["P", 0.8856, 0.875, 0.3331], ["Ga", 0.0, 0.0, 0.2855], ["In", 0.25, 0.25, 0.2855], ["Ga", 0.0, 0.5, 0.2855], ["In", 0.25, 0.75, 0.2855], ["Ga", 0.5, 0.0, 0.2855], ["In", 0.75, 0.25, 0.2855], ["Ga", 0.5, 0.5, 0.2855], ["In", 0.75, 0.75, 0.2855], ["P", 0.1144, 0.375, 0.2379], ["P", 0.3856, 0.125, 0.2379], ["P", 0.1144, 0.875, 0.2379], ["P", 0.3856, 0.625, 0.2379], ["P", 0.6144, 0.375, 0.2379], ["P", 0.8856, 0.125, 0.2379], ["P", 0.6144, 0.875, 0.2379], ["P", 0.8856, 0.625, 0.2379], ["Ga", 0.0, 0.25, 0.1903], ["In", 0.25, 0.0, 0.1903], ["Ga", 0.0, 0.75, 0.1903], ["In", 0.25, 0.5, 0.1903], ["Ga", 0.5, 0.25, 0.1903], ["In", 0.75, 0.0, 0.1903], ["Ga", 0.5, 0.75, 0.1903], ["In", 0.75, 0.5, 0.1903], ["P", 0.1144, 0.125, 0.1427], ["P", 0.3856, 0.375, 0.1427], ["P", 0.1144, 0.625, 0.1427], ["P", 0.3856, 0.875, 0.1427], ["P", 0.6144, 0.125, 0.1427], ["P", 0.8856, 0.375, 0.1427], ["P", 0.6144, 0.625, 0.1427], ["P", 0.8856, 0.875, 0.1427], ["Ga", 0.997, 0.0028, 0.0987], ["In", 0.2533, 0.2499, 0.0928], ["Ga", 0.0027, 0.4974, 0.0968], ["In", 0.2544, 0.7439, 0.0951], ["Ga", 0.5023, 0.9975, 0.0931], ["In", 0.7482, 0.2497, 0.0938], ["Ga", 0.5002, 0.498, 0.0929], ["In", 0.7452, 0.7494, 0.0927], ["P", 0.1206, 0.3852, 0.0452], ["P", 0.385, 0.1197, 0.0422], ["P", 0.1044, 0.8754, 0.0541], ["P", 0.3815, 0.6132, 0.0436], ["P", 0.6244, 0.3761, 0.039], ["P", 0.8799, 0.1114, 0.0481], ["P", 0.6101, 0.8732, 0.0415], ["P", 0.8806, 0.6069, 0.049], ["Ga", 0.9979, 0.2451, 0.01], ["In", 0.2579, 0.9641, 0.0042], ["Ga", 0.9835, 0.752, 0.0091], ["In", 0.2048, 0.5502, 0.9924], ["Ga", 0.524, 0.2314, 0.9971], ["In", 0.7542, 0.9906, 0.9906], ["Ga", 0.4778, 0.752, 0.9954], ["In", 0.801, 0.4553, 0.9912], ["Zr", 0.3615, 0.0484, 0.6937], ["O", 0.6397, 0.8515, 0.8225], ["O", 0.4684, 0.2615, 0.9385], ["O", 0.873, 0.4362, 0.5083], ["O", 0.2867, 0.0021, 0.7739], ["Zr", 0.2584, 0.5072, 0.5501], ["O", 0.0821, 0.1792, 0.9616], ["O", 0.9635, 0.4456, 0.7376], ["Zr", 0.595, 0.9055, 0.6562], ["O", 0.0883, 0.4845, 0.8264], ["Zr", 0.2933, 0.8054, 0.8072], ["O", 0.1463, 0.9338, 0.9474], ["Zr", 0.7553, 0.7021, 0.8133], ["O", 0.4308, 0.4542, 0.52], ["O", 0.6897, 0.206, 0.6925], ["O", 0.3582, 0.2414, 0.8139], ["O", 0.2679, 0.5968, 0.9298], ["O", 0.4386, 0.1903, 0.7273], ["O", 0.7956, 0.1717, 0.5554], ["O", 0.0507, 0.4937, 0.9147], ["Zr", 0.1429, 0.7706, 0.6689], ["O", 0.099, 0.3788, 0.6582], ["Zr", 0.7943, 0.4547, 0.7572], ["Zr", 0.56, 0.4939, 0.8177], ["O", 0.4276, 0.9294, 0.8354], ["O", 0.6021, 0.599, 0.5894], ["O", 0.2294, 0.362, 0.8918], ["O", 0.4309, 0.881, 0.5094], ["O", 0.2458, 0.6306, 0.8003], ["O", 0.1496, 0.8404, 0.6097], ["O", 0.7999, 0.54, 0.9302], ["O", 0.9481, 0.3333, 0.8608], ["O", 0.0853, 0.6042, 0.6949], ["O", 0.3673, 0.3672, 0.6896], ["O", 0.348, 0.7307, 0.8707], ["Zr", 0.0326, 0.2078, 0.6654], ["O", 0.9574, 0.9152, 0.8799], ["O", 0.7377, 0.7883, 0.6347], ["Zr", 0.6868, 0.2167, 0.8163], ["O", 0.2435, 0.9122, 0.6937], ["O", 0.8803, 0.6744, 0.538], ["O", 0.947, 0.6551, 0.798], ["O", 0.7887, 0.4977, 0.8234], ["O", 0.4445, 0.7768, 0.7695], ["O", 0.353, 0.4534, 0.607], ["O", 0.8754, 0.0982, 0.6567], ["Zr", 0.0201, 0.0377, 0.9231], ["O", 0.5679, 0.7027, 0.9461], ["O", 0.5069, 0.8533, 0.5974], ["O", 0.1523, 0.2117, 0.7914], ["O", 0.4475, 0.5025, 0.7677], ["Zr", 0.5324, 0.944, 0.7825], ["O", 0.8, 0.5464, 0.6962], ["O", 0.6649, 0.6058, 0.7674], ["O", 0.668, 0.3797, 0.5474], ["O", 0.3303, 0.8084, 0.977], ["O", 0.8316, 0.2662, 0.7758], ["Zr", 0.4543, 0.0271, 0.5677], ["O", 0.0845, 0.1468, 0.8734], ["O", 0.8639, 0.9367, 0.4937], ["O", 0.5988, 0.3162, 0.632], ["O", 0.9791, 0.1318, 0.7313], ["Zr", 0.3962, 0.3097, 0.8768], ["O", 0.6575, 0.0816, 0.7735], ["O", 0.8247, 0.5358, 0.612], ["O", 0.6266, 0.0847, 0.8633], ["O", 0.5623, 0.5104, 0.6863], ["O", 0.3097, 0.6455, 0.6876], ["Zr", 0.2464, 0.4833, 0.6635], ["Zr", 0.7498, 0.708, 0.9337], ["Zr", 0.2319, 0.545, 0.8654], ["O", 0.8863, 0.3204, 0.647], ["Zr", 0.241, 0.084, 0.8347], ["O", 0.1006, 0.6968, 0.9723], ["O", 0.8455, 0.0455, 0.9328], ["O", 0.846, 0.6992, 0.874], ["Zr", 0.4608, 0.6358, 0.7239], ["O", 0.1518, 0.5828, 0.6058], ["O", 0.0949, 0.1126, 0.6183], ["Zr", 0.5139, 0.0806, 0.9149], ["Zr", 0.9507, 0.4997, 0.6626], ["O", 0.0997, 0.6963, 0.8714], ["O", 0.2142, 0.3477, 0.5348], ["O", 0.132, 0.8138, 0.7703], ["O", 0.4597, 0.2046, 0.5643], ["O", 0.8489, 0.8659, 0.8072], ["O", 0.8509, 0.8042, 0.9761], ["O", 0.6129, 0.1081, 0.9715], ["O", 0.6288, 0.616, 0.5023], ["Zr", 0.518, 0.798, 0.8804], ["Zr", 0.115, 0.995, 0.7395], ["O", 0.5034, 0.9532, 0.7151], ["O", 0.2033, 0.1532, 0.7061], ["Zr", 0.0579, 0.3188, 0.9129], ["Zr", 0.6796, 0.6194, 0.6508], ["Zr", 0.5443, 0.3307, 0.6987], ["O", 0.1128, 0.8304, 0.5281], ["O", 0.634, 0.3591, 0.7635], ["Zr", 0.2108, 0.7748, 0.9213], ["O", 0.7494, 0.9406, 0.6987], ["Zr", 0.8809, 0.8893, 0.6466], ["Zr", 0.7528, 0.2108, 0.6219], ["O", 0.6875, 0.0266, 0.6119], ["O", 0.6888, 0.8658, 0.9063], ["Zr", 0.9411, 0.537, 0.8646], ["O", 0.6089, 0.645, 0.8549], ["O", 0.0891, 0.0843, 0.5084], ["O", 0.1049, 0.5798, 0.5178], ["O", 0.6782, 0.8276, 0.536], ["Zr", 0.7962, 0.0978, 0.7225], ["O", 0.5649, 0.7378, 0.683], ["O", 0.2851, 0.0251, 0.5595], ["O", 0.5776, 0.3299, 0.85], ["O", 0.5976, 0.0467, 0.5184], ["O", 0.3505, 0.6727, 0.5387], ["Zr", 0.5227, 0.7337, 0.5481], ["Zr", 0.0189, 0.8242, 0.8262], ["Zr", 0.0986, 0.5637, 0.7647], ["O", 0.207, 0.4373, 0.7399], ["Zr", 0.4994, 0.3657, 0.5745], ["Zr", 0.2875, 0.2829, 0.7508], ["O", 0.1953, 0.9051, 0.8551], ["Zr", 0.7858, 0.963, 0.8633], ["O", 0.9221, 0.9368, 0.584], ["O", 0.351, 0.1254, 0.8865], ["O", 0.9709, 0.7246, 0.6359], ["O", 0.8372, 0.1228, 0.8393], ["Zr", 0.1168, 0.9907, 0.5682], ["Zr", 0.0412, 0.7058, 0.5678], ["Zr", 0.7592, 0.5396, 0.5485], ["O", 0.0454, 0.013, 0.8019], ["O", 0.9207, 0.3346, 0.9669], ["O", 0.4669, 0.9207, 0.9249], ["O", 0.016, 0.8936, 0.6948], ["O", 0.4037, 0.4823, 0.8559], ["Zr", 0.7604, 0.988, 0.5467], ["O", 0.4526, 0.0415, 0.6382], ["Zr", 0.9822, 0.2001, 0.8099]]}, "definitions": "The barrier for holes is the channel's valence edge less the insulator's, and that for electrons is the insulator's conduction edge less the channel's. By our own rule, the glass's valence edge passes over one filled level for every 20 anions, which in oxides usually puts it 0.2 to 0.7 eV under the highest, and with nitrogen can put it further. Its conduction edge passes over up to as many empty levels that are spread over fewer than ten atoms.", "run_times": ["r²SCAN and HSE06 on the channel's crystal in our DFT code (8 atoms): 85 s on 16 vCPUs (Intel Xeon).", "melt, quench and vibrations of the glass with PET-MAD, 6 runs (99 atoms): 888 to 1,535 s each on 4 vCPUs (AMD EPYC, Intel Xeon).", "r²SCAN relaxation of the glass in our DFT code, 6 runs (99 atoms): 70 to 394 s each on 16 vCPUs (AMD EPYC, Intel Xeon).", "levels of the glass in our DFT code, once with HSE06 and twice with dielectric-dependent PBE0, 6 runs (99 atoms): 195 to 486 s each on 16 vCPUs (AMD EPYC, Intel Xeon).", "melt and quench of the insulator on the channel with PET-MAD, 10 runs (226 atoms): 668 to 1,276 s each on 16 vCPUs (AMD EPYC, Intel Xeon).", "r²SCAN relaxation of the stack in our DFT code, 10 runs (226 atoms): 157 to 499 s each on 16 vCPUs (AMD EPYC, Intel Xeon)."]}